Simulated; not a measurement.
{"formula": "Ba3Pt3Zn2", "space_group": "Cmcm", "property": "optical response and colour of a metal", "method": {"name": "r²SCAN", "program": "dft", "known_error": "In our tests on 21 metals, its reflectance near 633 nm missed the measured one by 4 percentage points in the median, but by 19 to 28 in copper, TiN and AuAl₂, and in an earlier test by 38 in VN."}, "notes": ["The spectrum is that of independent particles, without local fields or spin–orbit coupling. The free electrons' damping isn't calculated, but taken as 0.1 eV. The transitions between bands are smeared by 0.1 eV, and their lifetimes, which would smooth peaks and dips, are left out.", "A reflectance is a flat surface's at normal incidence, and the colour is that of its mirror reflection in daylight. They and ε are means over polarisations. The film is free-standing and has that mean ε, and the sunlight is AM1.5G. The sphere is far smaller than the wavelength, and a value for a range is a mean over photon energy. The dip is the lowest clear local minimum from 390 to 750 nm, and its place is only rough.", "The lowest plasmon is taken as the first energy at which ε₁ rises through zero with an ε₂ under 2, or under 5 if that zero is sharp. The strongest peak of energy loss can lie far higher. Over 8 eV ε₁ often grazes zero, so the plasmon can be many eV wide, and another zero could have counted. Its energy hasn't been tested against measurement."], "structure": {"cell": {"a": 4.51, "b": 11.849, "c": 16.288}, "sites": [["Ba", "4c", 0, 0.0739, 0.25], ["Ba", "8f", 0, 0.3642, 0.0954], ["Pt", "4c", 0, 0.7639, 0.25], ["Pt", "8f", 0, 0.0884, 0.0543], ["Zn", "8f", 0, 0.3449, 0.6117]], "relaxed_in": "r²SCAN", "starting_structure": "a calculated one from the Alexandria database"}, "values": {"unscreened_plasma_energy_of_free_electrons_eV": 2.38, "least_unscreened_plasma_energy_over_polarisations_eV": 2.12, "polarisation_of_plasmon_and_onset": "along c", "lowest_plasmon_eV": 9.94, "interband_onset_eV": null, "reflectance_percent": {"450 nm": 41, "550 nm": 42, "633 nm": 44, "650 nm": 45}, "permittivity_at_633_nm": {"ε1": 1.4, "ε2": 13}, "dip_in_reflectance": {"wavelength_nm": 480, "reflectance_percent": 40}, "interband_ε2": {"0.5 eV": 35, "0.75 eV": 35, "1 eV": 28, "1.25 eV": 18, "1.5 eV": 15, "2 eV": 12, "3 eV": 11, "5 eV": 4.4}, "colour_CIELAB": {"L*": 71, "a*": 0, "b*": 2, "C*": 2}, "sunlight_absorbed_by_an_opaque_piece_percent": 51, "daylight_through_a_10_nm_film_percent": 36, "width_of_hyperbolic_range_eV": 0.0, "absorption_of_a_small_sphere_in_water_um2_per_um3": {"400 to 700 nm": 19, "700 to 1350 nm": 7.5}, "mean_interband_ε2_from_800_to_2500_nm": 26}, "ground_state": {"method": "r²SCAN", "program": "dft", "energy_above_hull_meV_per_atom": 54, "magnetic_order": "none"}, "notes_on_the_results": {"notes": ["The free electrons' plasma energy is 2.38 eV (2.5 along a, 2.1 along b and 2.5 along c). The plasmon is given for light polarised along c, where the crystal conducts best. That polarisation's ε₁ first rises through zero at 0.45 eV, but with an ε₂ of 42 that is too damped to count as a plasmon. The lowest zero that is sharp, or has little loss, is the plasmon at 9.94 eV. By axis, the lowest plasmons are: 6.67 eV (a zero at 0.64 eV is too damped) along a, none under 8 eV (a zero at 0.45 eV is too damped) along b and none under 8 eV (a zero at 0.45 eV is too damped) along c.", "For light polarised along c, the ε₂ of the transitions between bands is already over 1 at 0.3 eV, the lowest energy that is looked at, so no onset is given. A clear window, in which it stays under 1 just above the plasmon, is looked for only where the plasmon lies under 5 eV.", "At 633 nm, depending on the polarisation, it reflects 43% along a, 44% along b and 46% along c, a contrast of 4 points by the unrounded values.", "The absorption of a small sphere of it in water has no strong, clear peak between 0.5 and 5 eV, but rises to 107 μm² per μm³ by 5 eV. The sphere's plasmon needs ε₁ near −3.5 and a small ε₂.", "From 0.76 eV to 1.96 eV, ε₁ is negative for one polarisation and positive for another, and that is the widest of several such stretches. But to count as hyperbolic it has to be larger in size than ε₂ in both, and no such range is 0.05 eV wide. Within that stretch it comes nearest at 1.17 eV, where ε is −7.5 + 26i along a, 4.6 + 15i along b and −5.9 + 20i along c."]}, "run_times": {"this_property": ["r²SCAN single point with independent-particle optics (16 atoms, 180 k-points, 289 bands, k·p interpolation between the k-points): 2.6 min on 16 vCPUs (Intel Xeon)."]}}